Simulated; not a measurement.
{"formula": "SrMg3TiN4", "space_group": "I4_1/a", "property": "electric field gradients and quadrupole couplings", "method": {"name": "r²SCAN", "program": "dft", "known_error": "In our tests on 74 crystals, 83 quadrupole couplings of various elements lay typically 10% from the measured ones, and within 25% four times in five, though small ones can be far off."}, "notes": ["The gradients are for atoms at rest. Vzz is the tensor's principal value of largest size. A coupling is the size of eQVzz/h, for the isotope's tabulated quadrupole moment Q (Stone, IAEA, INDC(NDS)-0833, 2021). A site's number counts its element's sites in the structure's order.", "The remaining notes are on the crystal's structure and ground state.", "The gap in r²SCAN is typically 20 to 30% too narrow, by our tests."], "caution": "Some of these results are doubtful; see the notes after them.", "values": {"sites": {"Sr": {"Vzz_1e21_V_per_m2": 5.03, "asymmetry": 0.35, "isotope": "87Sr", "quadrupole_coupling_size_MHz": 37.1, "highest_NQR_line_MHz": 6.12}, "Mg1": {"Vzz_1e21_V_per_m2": 2.03, "asymmetry": 0.57, "isotope": "25Mg", "quadrupole_coupling_size_MHz": 9.78, "highest_NQR_line_MHz": 2.78}, "Mg2": {"Vzz_1e21_V_per_m2": 2.1, "asymmetry": 0.33, "isotope": "25Mg", "quadrupole_coupling_size_MHz": 10.1, "highest_NQR_line_MHz": 2.96}, "Mg3": {"Vzz_1e21_V_per_m2": 1.97, "asymmetry": 0.54, "isotope": "25Mg", "quadrupole_coupling_size_MHz": 9.49, "highest_NQR_line_MHz": 2.71}, "Ti": {"Vzz_1e21_V_per_m2": 4.8, "asymmetry": 0.65, "isotope": "49Ti", "quadrupole_coupling_size_MHz": 28.7, "highest_NQR_line_MHz": 5.87}, "N1": {"Vzz_1e21_V_per_m2": 1.36, "asymmetry": 0.73, "Vzz_axis": "at 81° to its shortest bond (to Ti)", "isotope": "14N", "quadrupole_coupling_size_MHz": 0.674, "highest_NQR_line_MHz": 0.629}, "N2": {"Vzz_1e21_V_per_m2": -1.41, "asymmetry": 0.89, "Vzz_axis": "towards a neighbouring Ti", "isotope": "14N", "quadrupole_coupling_size_MHz": 0.697, "highest_NQR_line_MHz": 0.678}, "N3": {"Vzz_1e21_V_per_m2": -1.21, "asymmetry": 0.76, "Vzz_axis": "at right angles to c (towards a neighbouring Mg)", "isotope": "14N", "quadrupole_coupling_size_MHz": 0.598, "highest_NQR_line_MHz": 0.563}, "N4": {"Vzz_1e21_V_per_m2": -1.51, "asymmetry": 0.55, "Vzz_axis": "at right angles to c (towards a neighbouring Ti)", "isotope": "14N", "quadrupole_coupling_size_MHz": 0.747, "highest_NQR_line_MHz": 0.663}}}, "structure": {"origin_choice": 2, "cell": {"a": 11.845, "c": 13.731}, "sites": [["Sr", "16f", 0.2446, 0.0042, 0.3155], ["Mg", "16f", 0.0158, 0.4021, 0.8177], ["Mg", "16f", 0.023, 0.4083, 0.5596], ["Mg", "16f", 0.0237, 0.4078, 0.0626], ["Ti", "16f", 0.0273, 0.4205, 0.31], ["N", "16f", 0.0631, 0.0862, 0.4276], ["N", "16f", 0.0657, 0.0787, 0.1943], ["N", "16f", 0.0758, 0.0759, 0.6864], ["N", "16f", 0.0848, 0.0837, 0.9422]], "relaxed_in": "r²SCAN", "starting_structure": "a guess, made by putting other elements into another crystal's structure, and relaxing or resizing it with learned potentials"}, "ground_state": {"method": "r²SCAN", "program": "dft", "energy_above_hull_meV_per_atom": 0, "magnetic_order": "none"}, "notes_on_the_results": {"notes": ["By Löwdin's projections, N1's p orbital along the axis of Vzz holds 1.56 electrons, and the two across it 1.56 each on average; N2's p orbital along the axis of Vzz holds 1.53 electrons, and the two across it 1.57 each on average; N4's p orbital along the axis of Vzz holds 1.55 electrons, and the two across it 1.56 each on average. These counts move charge from anions to cations, so they compare only between sites with like neighbours, and to about 0.03 electron. In our tests an imbalance of under 0.2 electron followed the gradient poorly.", "Where the asymmetry is near 1, Vzz's sign and axis say little."]}, "run_times": {"this_property": ["r²SCAN single point with electric field gradients (72 atoms, 4×4×4 k-mesh): 57 s on 16 vCPUs (Intel Xeon).", "r²SCAN single point (72 atoms, 4×4×4 k-mesh): 75 s on 16 vCPUs (Intel Xeon).", "Together these used 35 vCPU-minutes."]}}